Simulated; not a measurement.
{"formula": "PdInTeO6", "space_group": "P4_2nm", "property": "electric field gradients and quadrupole couplings", "method": {"name": "r²SCAN", "program": "dft", "known_error": "In our tests on 74 crystals, none a known magnet or with a U, 83 quadrupole couplings lay typically 10% from the measured ones, but small ones can be far off, and in four salts with nearly degenerate d orbitals Fe's Mössbauer splittings were mostly 1.6 to 3 times too large."}, "notes": ["The gradients are for atoms at rest. Vzz is the tensor's principal value of largest size. A coupling is the size of eQVzz/h, for the isotope's tabulated quadrupole moment Q (Stone, IAEA, INDC(NDS)-0833, 2021). A site's number counts its element's sites in the structure's order.", "Spin–orbit coupling is left out, which can move the gradients at and beside In and Te. In our tests it moved some heavy elements' by next to nothing, and Bi's in Bi₂Se₃ by over half.", "The gradients are those of the magnetic state, whose order, uneven filling of the orbitals or slight distortion can give a site a gradient or an asymmetry that the structure's symmetry forbids. Where it makes a site's atoms differ, the largest is given. An NQR line leaves out the hyperfine field of that order, which would split it.", "The remaining notes are on the crystal's structure and ground state.", "Without a U, r²SCAN can turn an insulating oxide or halide with moments into a metal.", "r²SCAN can give a metal moments that are too large, or that the real one lacks, and can choose the wrong order."], "caution": "Some of these results are doubtful; see the notes after them.", "structure": {"cell": {"a": 4.741, "c": 9.567}, "sites": [["Pd", "2a", 0, 0, 0], ["In", "2a", 0, 0, 0.331], ["Te", "2a", 0, 0, 0.6648], ["O", "4c", 0.1842, 0.1842, 0.8212], ["O", "4c", 0.1908, 0.1908, 0.5113], ["O", "4c", 0.2097, 0.2097, 0.1639]], "relaxed_in": "r²SCAN", "starting_structure": "a calculated one from the Alexandria database"}, "values": {"sites": {"Pd": {"Vzz_1e21_V_per_m2": null}, "In": {"Vzz_1e21_V_per_m2": 5.22, "asymmetry": 0.4, "Vzz_axis": "at right angles to c", "isotope": "115In", "quadrupole_coupling_size_MHz": 97.4, "highest_NQR_line_MHz": 16.0}, "Te": {"Vzz_1e21_V_per_m2": -2.91, "asymmetry": 0.33}, "O1": {"Vzz_1e21_V_per_m2": -13.1, "asymmetry": 0.67, "isotope": "17O", "quadrupole_coupling_size_MHz": 8.08, "highest_NQR_line_MHz": 2.26}, "O2": {"Vzz_1e21_V_per_m2": -14.4, "asymmetry": 0.83, "isotope": "17O", "quadrupole_coupling_size_MHz": 8.93, "highest_NQR_line_MHz": 2.43}, "O3": {"Vzz_1e21_V_per_m2": -13.5, "asymmetry": 0.93, "isotope": "17O", "quadrupole_coupling_size_MHz": 8.36, "highest_NQR_line_MHz": 2.24}}}, "ground_state": {"method": "r²SCAN", "program": "dft", "energy_above_hull_meV_per_atom": 66, "magnetic_order": "ferromagnetic", "kind_of_order_is_decided_in_this_method": false}, "notes_on_the_results": {"notes": ["In 10²¹ V/m², Vzz comes out as +1.23 (asymmetry 0.07) at Pd. That isn't given as a value, since it's what is left of large parts that cancel, on which our codes have disagreed.", "By Löwdin's projections, In's p orbital along the axis of Vzz holds 0.37 electrons, and the two across it 0.41 each on average. These counts move charge from anions to cations, so they compare only between sites with like neighbours, and to about 0.03 electron. In our tests an imbalance of under 0.2 electron followed the gradient poorly.", "At Te, O1, O2 and O3, a coarser mesh of k-points may change the gradient by up to a quarter, or by 0.04 × 10²¹ V/m² where it is small.", "Where the asymmetry is near 1, Vzz's sign and axis say little.", "The remaining notes are on the crystal's structure and ground state.", "The magnetic order is undecided, since the lowest states are too close to rank with confidence."]}, "run_times": {"this_property": ["r²SCAN single point with electric field gradients, 2 runs (18 atoms, spin-polarised): 44 s (432 k-points) and 75 s (968 k-points) on 16 vCPUs (AMD EPYC).", "r²SCAN single point (18 atoms, 432 k-points, spin-polarised): 64 s on 16 vCPUs (AMD EPYC).", "Together these used 49 vCPU-minutes."]}}